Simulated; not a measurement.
{"formula": "Co2AlSi2", "space_group": "P-3m1", "property": "core-level shift in X-ray photoemission", "of": {"line": "Si 2p", "reference": "silicon, in space group 227"}, "method": {"name": "r²SCAN without spin–orbit coupling, with a core electron lifted to the Fermi level on one atom in a supercell of 40 atoms, and the valence electrons relaxed (ΔSCF). Our own script subtracts the reference crystal's result", "program": "VASP 6.6.1, with our DFT code and pydefect 0.10.1 for a charged supercell's images", "known_error": "In our tests on 43 lines of metals it missed the measured shifts by 0.3 eV on average, and Pd's and Pt's in intermetallics were about 0.6 too high."}, "notes": ["The reference is counted from its valence band's top, so the shift is higher than it would be from its Fermi level, by up to its gap. The reference's hole is corrected for its periodic images, and that is subtracted with it.", "A positive shift is a higher binding energy than the reference's. The initial-state part is from the level's depth in the ground state, and the screening part is positive where the hole is screened less well than in the reference. Satellites, vibrations and surfaces are left out.", "The level's depth is from the crystal's own cell, and the screening part from two runs of the supercell with the same settings, with the hole and without. There the hole's atom is a species of its own, and the others may have softer PAW files.", "The reference was calculated at its measured structure.", "The remaining notes are on the crystal's structure and ground state.", "A real form can lie above another if it is made at high pressure or temperature. DFT can also misrank two forms, as r²SCAN puts rutile above anatase, and hcp Co above bcc.", "r²SCAN puts the magnetic metals Cr, Fe and Co too low in energy beside many of their compounds, so one that has been made can seem unstable, most of all where that element is among its competing phases."], "structure": {"cell": {"a": 3.894, "c": 4.583}, "sites": [["Co", "2d", "1/3", "2/3", 0.1618], ["Al", "1a", 0, 0, 0], ["Si", "2d", "1/3", "2/3", 0.6519]], "relaxed_in": "r²SCAN", "starting_structure": "a calculated one from the Materials Project"}, "values": {"binding_energy_from_the_fermi_level_eV": 99.51, "binding_energy_shift_eV": 0.72, "initial_state_part_eV": 0.87, "screening_part_eV": -0.15, "counted_from": "the Fermi level", "reference_counted_from": "the valence band's top"}, "ground_state": {"method": "r²SCAN", "program": "our DFT code", "energy_above_hull_meV_per_atom": 31, "magnetic_order": "none"}, "notes_on_the_results": {"notes": ["The remaining notes are on the crystal's structure and ground state.", "The crystal lies 31 meV per atom above another structure of this formula, one from our own calculations in space group P3m1."]}, "run_times": {"this_property": ["Our DFT code, r²SCAN DFPT permittivity and Born charges with their ground state (2 atoms, 9×9×9 k-mesh, 9×9×9 k-mesh for the density and further k-points of its own for the field's response): 3 s on 4 vCPUs (AMD EPYC).", "pydefect, image-charge correction: 2 s on 4 vCPUs (AMD EPYC).", "Its runs, timed or not, include those on its reference."]}}